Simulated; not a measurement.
{"material": "amorphous SiO₂/largely crystalline HfO₂ with an oxide layer of 75% Be and 25% Ga", "family": "dipole layers between amorphous silica and largely crystalline hafnia", "design": {"dopant": "Ga", "codopant": "Be", "share": 75}, "added_cations_1e14_per_cm2": {"Be": 5.44, "Ga": 1.81}, "method": "Learned potentials made this structure. NEP89 quenched the two films, and PET-MAD relaxed them, and then, with every mass set to 25 u, melted the middle of the stack at 5000 K, held it at 3200 K for 4.5 ps, cooled it to 1400 K in 9 ps and then to 100 K, and relaxed it. r²SCAN at 500 eV (PAW, Γ point, dipole correction) then relaxed it for up to 12 steps, towards 0.12 eV/Å. Atoms tagged 0 stayed where the potentials put them, and those tagged 2 moved as one body. The undoped stacks' and crystalline oxides' values were calculated beforehand in the DFT code, with the same PAW files. A threshold shift is the vacuum step of a blank, which is the same stack with a layer of HfO₂, less this stack's.", "check_against_measurements": "This method missed its check: for six elements, differences between mean shifts were 0.32 V off, where 0.25 was allowed and predicting no change gives 0.44. That supports a large change's direction, and not its size. The other quantities are unchecked. No measured shift was compared for Be. No measured shift was compared for Ga.", "limits": "There is no silicon channel, gate metal or fixed charge, and the layer was put at the interface by hand. The potentials have no explicit long-range electrostatics. PET-MAD's energies favour large dipoles more than r²SCAN's do, so it probably exaggerates differences between layers. The slab's free faces can set its gap. The melt's height is fixed by an assumed volume for each oxide, which the added thickness mostly repeats.", "note": "This is one small glass. Its step scatters from glass to glass by 0.6 to 1.2 V, depending on the layer, so only the mean of many is a prediction. A state's shares are as the DFT code divides it among the atoms, and another division would give other shares.", "zero_of_the_shifts": "The blank only adds HfO₂ to HfO₂, which should shift nothing, yet its vacuum step lies 0.26 ± 0.05 V from that of the stack with no layer, for an unknown cause. So the zero of these shifts is unsure by about that much, and those from the blank were mostly more negative than the measured ones.", "threshold_shift_of_all_cells_V": {"mean": 0.144, "standard_error": 0.078, "cells": 127, "mean_from_the_stack_with_no_layer": 0.412}, "r2SCAN": {"vacuum_step_hafnia_less_silica_eV": -0.846, "slab_gap_eV": 4.128, "highest_filled_state_shares": {"Si": 0.0, "O": 0.94, "Hf": 0.04, "Be": 0.01, "Ga": 0.0}, "lowest_empty_state_shares": {"Si": 0.08, "O": 0.51, "Hf": 0.21, "Be": 0.02, "Ga": 0.17}, "threshold_shift_V": -0.42, "largest_force_left_eV_per_angstrom": 0.091, "dopants": {"Be": {"effective_coordination_number": 3.27, "oxygen_bond_angstrom": 1.598, "share_of_its_oxygens_on_Si": 0.5, "share_of_its_oxygens_on_Hf": 0.8}, "Ga": {"effective_coordination_number": 4.3, "oxygen_bond_angstrom": 1.9, "share_of_its_oxygens_on_Si": 0.33, "share_of_its_oxygens_on_Hf": 0.78}}, "Si_O_Si_bridges": 39, "oxygens_on_one_Si": 18, "O_O_bonds": 0}, "structure_from_the_learned_potentials": {"cell_angstrom": [10.5, 10.5, 28.0], "elements": "Si O Si O O O O O O Si O O Si O O O Si O O O Si O O O Si O O O O O Si O Si Si Si Si Si Si O O O O O Si Si O O O Si O O Si O Si Si O O Si O Si O O O O Si O O O O O Si O O O O Hf O O O O Hf O O Hf O Hf Hf O O O O O Hf O Hf O Hf O Hf Hf Hf O Hf O Hf O Hf O Hf O O Hf O O Hf O Hf O O O O O O Hf Hf Hf Hf O O O O Hf O O O O O O O O O Hf O O O O Be O Ga O Be Be O O O Be Be Ga Be O O", "tags": "11010110011110111000000011111010111100011100100100101001100110111001000112222112122212121111211211121212221122211211221112111221122222221111221211111111111111111", "positions_angstrom": [[7.512, 5.818, 11.748], [8.166, 0.844, 12.673], [9.562, 9.841, 6.577], [10.481, 8.288, 12.082], [8.583, 8.67, 5.969], [10.154, 2.553, 11.751], [2.24, 2.195, 12.453], [3.155, 3.699, 8.132], [9.185, 4.072, 5.872], [1.156, 0.083, 14.787], [2.612, 10.194, 11.218], [9.048, 9.714, 17.617], [7.753, 7.805, 9.766], [2.905, 9.26, 7.865], [3.872, 8.441, 10.15], [5.786, 3.188, 10.009], [2.627, 9.193, 9.469], [1.441, 1.63, 7.568], [7.373, 2.01, 6.052], [2.531, 6.176, 7.582], [7.741, 3.559, 6.503], [5.068, 5.57, 7.862], [2.299, 7.861, 5.642], [6.284, 1.317, 8.323], [6.936, 1.527, 13.533], [1.411, 2.849, 9.886], [9.324, 8.116, 9.73], [5.858, 2.072, 12.439], [5.025, 9.676, 12.27], [8.574, 0.166, 7.594], [3.706, 9.039, 11.685], [7.752, 3.458, 8.159], [3.709, 7.373, 14.153], [7.006, 2.476, 9.218], [5.715, 3.436, 11.599], [9.115, 1.327, 11.403], [7.122, 0.737, 7.067], [2.515, 6.272, 5.964], [0.587, 4.054, 7.588], [3.212, 7.856, 12.677], [2.775, 10.486, 14.072], [3.408, 5.589, 9.948], [2.121, 0.061, 5.664], [1.067, 1.28, 5.999], [9.71, 7.364, 13.162], [4.037, 5.784, 5.488], [10.129, 0.573, 5.665], [1.129, 8.8, 9.721], [3.575, 5.255, 8.416], [0.416, 9.106, 7.089], [7.043, 4.302, 11.982], [7.108, 8.424, 6.668], [8.957, 6.138, 12.383], [5.492, 5.781, 6.302], [1.964, 9.177, 6.539], [9.888, 0.043, 10.784], [7.46, 6.252, 10.192], [1.657, 3.068, 8.304], [7.347, 8.009, 8.228], [1.191, 3.013, 11.479], [7.214, 8.688, 11.037], [6.373, 9.893, 6.509], [4.309, 4.14, 11.993], [1.782, 4.498, 11.934], [10.31, 8.985, 10.64], [0.985, 2.749, 5.29], [1.237, 5.369, 5.416], [8.089, 1.907, 10.278], [6.233, 7.219, 6.036], [6.572, 4.59, 5.976], [0.334, 4.105, 5.987], [9.827, 6.839, 16.859], [2.82, 7.911, 15.327], [2.362, 8.16, 20.89], [0.599, 3.227, 22.705], [4.111, 7.046, 21.176], [5.856, 5.64, 20.691], [0.212, 6.799, 14.251], [7.209, 7.975, 16.47], [7.615, 0.42, 22.642], [6.057, 7.984, 18.338], [4.107, 3.231, 22.703], [0.605, 0.418, 22.647], [4.104, 1.795, 21.178], [0.596, 1.416, 18.822], [0.611, 7.044, 21.183], [9.346, 5.819, 18.578], [7.603, 3.229, 22.701], [9.066, 2.157, 16.932], [8.517, 8.291, 13.912], [0.652, 6.601, 19.154], [1.483, 4.132, 15.053], [9.353, 4.379, 22.278], [0.331, 9.368, 15.416], [2.096, 4.873, 18.686], [2.349, 0.383, 20.693], [9.15, 0.911, 18.468], [4.115, 4.547, 18.809], [7.581, 4.002, 16.015], [2.353, 4.378, 22.278], [2.645, 1.014, 18.055], [5.855, 2.911, 20.883], [9.139, 8.508, 16.09], [4.103, 5.67, 22.644], [0.601, 1.793, 21.176], [4.117, 8.478, 22.705], [5.797, 3.651, 18.777], [7.732, 7.077, 19.093], [5.856, 4.38, 22.272], [7.61, 8.479, 22.703], [5.861, 8.163, 20.881], [2.94, 3.871, 13.743], [7.558, 4.566, 18.058], [9.354, 5.639, 20.697], [3.035, 7.74, 17.348], [4.442, 1.685, 19.053], [9.364, 9.631, 22.274], [9.364, 8.161, 20.889], [7.4, 2.655, 14.551], [5.755, 3.204, 16.828], [7.275, 1.679, 19.077], [0.616, 8.476, 22.71], [4.127, 7.398, 19.078], [6.65, 8.767, 12.935], [0.399, 2.97, 16.651], [7.606, 1.795, 21.172], [5.864, 9.628, 22.273], [2.27, 3.074, 17.614], [4.919, 7.211, 16.811], [5.858, 0.386, 20.691], [7.602, 5.672, 22.65], [7.611, 7.046, 21.177], [4.107, 0.42, 22.646], [2.352, 2.907, 20.893], [9.359, 0.386, 20.686], [2.347, 5.635, 20.695], [5.912, 9.855, 18.305], [9.582, 4.457, 15.859], [0.126, 4.209, 18.324], [4.104, 1.059, 16.534], [0.605, 5.668, 22.655], [2.362, 9.629, 22.278], [2.51, 9.585, 17.777], [9.353, 2.913, 20.884], [6.402, 6.661, 12.615], [0.588, 0.459, 13.333], [5.709, 6.039, 13.948], [6.577, 5.595, 15.175], [0.511, 5.753, 15.687], [5.332, 7.798, 14.366], [1.986, 0.612, 12.643], [3.162, 4.867, 11.178], [6.149, 0.253, 14.269], [4.178, 2.633, 14.655], [3.994, 5.732, 14.052], [5.839, 0.642, 19.091], [4.563, 2.512, 16.199], [4.333, 0.655, 14.749], [6.108, 7.123, 15.797], [1.293, 1.219, 15.978], [1.993, 5.982, 16.998]]}, "structure_after_r2SCAN": {"cell_angstrom": [10.5, 10.5, 28.0], "elements": "Si O Si O O O O O O Si O O Si O O O Si O O O Si O O O Si O O O O O Si O Si Si Si Si Si Si O O O O O Si Si O O O Si O O Si O Si Si O O Si O Si O O O O Si O O O O O Si O O O O Hf O O O O Hf O O Hf O Hf Hf O O O O O Hf O Hf O Hf O Hf Hf Hf O Hf O Hf O Hf O Hf O O Hf O O Hf O Hf O O O O O O Hf Hf Hf Hf O O O O Hf O O O O O O O O O Hf O O O O Be O Ga O Be Be O O O Be Be Ga Be O O", "tags": "11010110011110111000000011111010111100011100100100101001100110111001000112222112122212121111211211121212221122211211221112111221122222221111221211111111111111111", "positions_angstrom": [[7.597, 5.756, 11.683], [8.236, 0.745, 12.594], [9.562, 9.841, 6.577], [10.527, 8.233, 12.009], [8.583, 8.67, 5.969], [10.209, 2.479, 11.733], [2.331, 2.126, 12.375], [3.155, 3.699, 8.132], [9.185, 4.072, 5.872], [1.265, -0.005, 14.664], [2.748, 10.125, 11.103], [9.17, 9.638, 17.521], [7.836, 7.744, 9.726], [2.905, 9.26, 7.865], [3.966, 8.361, 10.07], [5.823, 3.165, 9.99], [2.695, 9.161, 9.477], [1.441, 1.63, 7.568], [7.373, 2.01, 6.052], [2.531, 6.176, 7.582], [7.741, 3.559, 6.503], [5.068, 5.57, 7.862], [2.299, 7.861, 5.642], [6.284, 1.317, 8.323], [7.026, 1.451, 13.462], [1.426, 2.827, 9.875], [9.407, 8.036, 9.628], [5.932, 2.011, 12.39], [5.151, 9.596, 12.191], [8.574, 0.166, 7.594], [3.841, 8.955, 11.605], [7.752, 3.458, 8.159], [3.823, 7.309, 14.079], [7.041, 2.453, 9.21], [5.78, 3.389, 11.576], [9.184, 1.257, 11.335], [7.122, 0.737, 7.067], [2.515, 6.272, 5.964], [0.587, 4.054, 7.588], [3.324, 7.79, 12.602], [2.89, 10.411, 13.96], [3.406, 5.577, 9.949], [2.121, 0.061, 5.664], [1.067, 1.28, 5.999], [9.813, 7.272, 13.087], [4.037, 5.784, 5.488], [10.129, 0.573, 5.665], [1.209, 8.719, 9.709], [3.575, 5.255, 8.416], [0.416, 9.106, 7.089], [7.116, 4.245, 11.945], [7.108, 8.424, 6.668], [9.05, 6.053, 12.307], [5.492, 5.781, 6.302], [1.964, 9.177, 6.539], [9.944, -0.016, 10.679], [7.544, 6.186, 10.126], [1.657, 3.068, 8.304], [7.347, 8.009, 8.228], [1.242, 2.966, 11.47], [7.358, 8.627, 11.011], [6.373, 9.893, 6.509], [4.37, 4.084, 11.948], [1.838, 4.442, 11.934], [10.361, 8.917, 10.566], [0.985, 2.749, 5.29], [1.237, 5.369, 5.416], [8.148, 1.871, 10.234], [6.233, 7.219, 6.036], [6.572, 4.59, 5.976], [0.334, 4.105, 5.987], [9.993, 6.777, 16.752], [2.93, 7.856, 15.244], [2.523, 8.077, 20.772], [0.76, 3.144, 22.587], [4.272, 6.964, 21.058], [6.017, 5.557, 20.573], [0.358, 6.687, 14.121], [7.346, 7.883, 16.374], [7.776, 0.337, 22.524], [6.204, 7.9, 18.238], [4.268, 3.148, 22.585], [0.766, 0.335, 22.53], [4.265, 1.713, 21.06], [0.737, 1.333, 18.682], [0.772, 6.961, 21.065], [9.515, 5.737, 18.466], [7.763, 3.147, 22.583], [9.203, 2.078, 16.822], [8.625, 8.185, 13.855], [0.813, 6.535, 19.03], [1.599, 4.053, 14.986], [9.514, 4.296, 22.16], [0.439, 9.284, 15.294], [2.275, 4.77, 18.579], [2.51, 0.3, 20.575], [9.284, 0.832, 18.357], [4.285, 4.447, 18.696], [7.718, 3.916, 15.922], [2.513, 4.296, 22.16], [2.796, 0.909, 18.003], [6.015, 2.828, 20.765], [9.265, 8.43, 16.003], [4.264, 5.588, 22.526], [0.761, 1.71, 21.058], [4.278, 8.396, 22.587], [5.975, 3.566, 18.675], [7.897, 6.99, 18.973], [6.016, 4.298, 22.154], [7.771, 8.396, 22.585], [6.022, 8.08, 20.763], [3.06, 3.801, 13.698], [7.718, 4.48, 17.953], [9.514, 5.556, 20.579], [3.166, 7.653, 17.262], [4.604, 1.59, 18.949], [9.524, 9.549, 22.156], [9.525, 8.078, 20.771], [7.536, 2.581, 14.448], [5.906, 3.097, 16.729], [7.417, 1.61, 18.961], [0.776, 8.393, 22.592], [4.268, 7.318, 18.974], [6.774, 8.709, 12.898], [0.543, 2.879, 16.569], [7.767, 1.712, 21.054], [6.024, 9.546, 22.155], [2.444, 2.963, 17.502], [5.052, 7.12, 16.715], [6.019, 0.304, 20.573], [7.762, 5.589, 22.532], [7.771, 6.964, 21.059], [4.268, 0.337, 22.528], [2.513, 2.824, 20.775], [9.52, 0.303, 20.568], [2.508, 5.552, 20.577], [6.062, 9.769, 18.198], [9.711, 4.393, 15.797], [0.3, 4.115, 18.242], [4.222, 0.957, 16.456], [0.766, 5.585, 22.537], [2.523, 9.546, 22.16], [2.629, 9.498, 17.669], [9.514, 2.831, 20.766], [6.497, 6.615, 12.535], [0.7, 0.357, 13.206], [5.823, 5.992, 13.872], [6.705, 5.522, 15.077], [0.646, 5.678, 15.592], [5.444, 7.728, 14.293], [2.103, 0.544, 12.551], [3.205, 4.829, 11.172], [6.256, 0.178, 14.205], [4.283, 2.551, 14.598], [4.104, 5.67, 13.98], [5.991, 0.56, 18.979], [4.676, 2.418, 16.146], [4.434, 0.566, 14.678], [6.246, 7.022, 15.726], [1.4, 1.143, 15.835], [2.151, 5.879, 16.891]]}, "run_times": ["melt and quench of 2 cells with the learned potential PET-MAD, 64 runs (161 atoms): 1,880 to 5,848 s each on 4 vCPUs (AMD EPYC, Intel Xeon).", "r²SCAN relaxation, 127 runs (161 atoms): 128 to 845 s each on 16 vCPUs (AMD EPYC, Intel Xeon).", "HSE06 single point, 4 runs (161 atoms): 317 to 617 s each on 16 vCPUs (AMD EPYC)."]}